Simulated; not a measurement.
{"material": "VGe₂ on ZnSe(001)", "family": "metallic compounds on III–V and II–VI semiconductors", "design": {"semiconductor": "ZnSe", "face": "(001)", "contact": "VGe2"}, "name": "VGe₂ on ZnSe(001)", "semiconductor": "ZnSe", "semiconductor_face": "(001)", "contact": "VGe2", "contact_structure": "CrSi₂ type", "contact_space_group": "P6_222", "spin": "none, so any magnetic order is left out", "terminating_element": null, "segregated_element": null, "method": "Periodic cells of alternating semiconductor and contact, each with two interfaces and its own orientation of the contact, which takes the strain. The learned potential PET-MAD chose each cell's endings and arrangement. Our DFT code then relaxed all but the semiconductor's middle in r²SCAN (PAW, 480 eV). A barrier joins r²SCAN's Fermi level to the bulk's HSE06 band edges through the electrostatic potential in that middle, with spin–orbit coupling in the valence edge. It and the interface energy are means of the cell's two interfaces. The interface energy is against the bulk semiconductor and the strained contact, whose strain energy is the learned potential's, at the chemical potentials given, which are in the middle of any range that is left free, and against the pure element for any added atoms. That with no reservoir has each cell at the potentials that favour it least, of those that the two crystals allow. A relaxation has settled once its forces are under 0.12 eV/Å and the next step promises under 0.03 eV, or once they are under 0.35 eV/Å and two steps have gained under 0.03 eV.", "check_against_measurements": {"summary": "This method failed its comparison with measurements on such contacts. Against 47 published barriers of cleanly laid contacts on III–V crystals, nearly all pure metals and two on an antimony-covered face, it was 0.30 eV off (root mean square), and 0.19 eV too low on average. The difference between two contacts on one crystal was 0.22 eV off, which is worse than the 0.17 eV of predicting none, though the difference between two semiconductors under one metal did beat that. These compounds, the ordered alloys and interface energies are unchecked. So these values are this method's, and aren't known to be a real contact's.", "properties": {}}, "notes": ["every interface is clean and at 0 K; the search lets the outer 3 to 4 Å of each crystal mix, which for a reactive metal can take up most or all of the contact, as that may be only 11 Å thick", "the search is short and can miss the lowest arrangement, and the barriers have no image lowering or band bending", "the k-mesh is shifted to leave out the zone's centre, so states at a band's very edge aren't sampled; a negative barrier means that the Fermi level lies in the band, and its size is rough", "VASP supplied the band edges' small steps from the k-mesh to the true extrema, and the spin–orbit shift", "the comparison with measurements above has no II–VI crystal; in a separate one, electron barriers on ZnS, ZnTe and CdTe were nearly 0.4 eV too low"], "caution": "Some of these results are doubtful; see the notes after them.", "electron_barrier_eV": 1.22, "hole_barrier_eV": 1.07, "hse06_band_gap_eV": 2.29, "interface_energy_J_per_m2": 1.06, "interface_energy_with_no_reservoir_J_per_m2": 1.61, "values_are": "means over the cells", "cells_without_a_result": 0, "barrier_standard_error_eV": 0.22, "barrier_standard_error_is": "from these cells' scatter", "chemical_potentials_against_the_elements_eV": {"Zn": -0.85, "Se": -0.85, "V": -0.19, "Ge": -0.1}, "cells": [{"contact_face": "(10-10)", "contact_strains_percent": [4.1, -1.6], "area_angstrom2": 96.3, "formula": "Ge54Se55V33Zn48", "electron_barrier_eV": 1.31, "hole_barrier_eV": 0.98, "interface_energy_J_per_m2": 0.91, "rough_electron_barriers_at_the_semiconductors_upper_and_lower_faces_from_the_field_in_its_middle_eV": [1.12, 1.5], "k_mesh": [4, 2, 1], "largest_force_eV_per_angstrom": 0.111, "relaxation_settled": true, "thickest_mixed_layer_angstrom": 0.0, "contact_atoms": 87, "contact_atoms_over_3.6_angstrom_from_the_semiconductors": 58, "structure_from_the_learned_potential": {"lattice_angstrom": [[8.015, 0.0, 0.0], [0.0, 12.022, 0.0], [-3.862, 4.072, 38.541]], "species": ["Ge", "Ge", "Ge", "Ge", "Ge", "Ge", "V", "V", "V", "Ge", "Ge", "Ge", "Ge", "Ge", "Ge", "Ge", "Ge", "V", "V", "V", "V", "V", "V", "Ge", "Zn", "Se", "Se", "Se", "Se", "Se", "Se", "Zn", "Zn", "Zn", "Zn", "Zn", "Se", "Se", "Se", "Se", "Se", "Se", "Zn", "Zn", "Zn", "Zn", "Zn", "Zn", "Se", "Se", "Se", "Se", "Se", "Se", "Zn", "Zn", "Zn", "Zn", "Zn", "Zn", "Se", "Se", "Se", "Se", "Se", "Se", "Zn", "Zn", "Zn", "Zn", "Zn", "Zn", "Se", "Se", "Se", "Se", "Se", "Se", "Zn", "Zn", "Zn", "Zn", "Zn", "Zn", "Se", "Se", "Se", "Se", "Se", "Se", "Zn", "Zn", "Zn", "Zn", "Zn", "Zn", "Se", "Se", "Se", "Se", "Se", "Se", "Zn", "Zn", "Zn", "Zn", "Zn", "Zn", "Se", "Se", "Se", "Se", "Se", "Se", "Zn", "Zn", "Zn", "Zn", "Zn", "Zn", "Se", "Se", "Se", "Se", "Se", "Se", "Se", "V", "V", "V", "V", "V", "V", "Ge", "Ge", "Ge", "Ge", "Ge", "Ge", "Ge", "Ge", "Ge", "V", "V", "V", "Ge", "Ge", "Ge", "Ge", "Ge", "Ge", "Ge", "Ge", "Ge", "V", "V", "V", "V", "V", "V", "Ge", "Ge", "Ge", "Ge", "Ge", "Ge", "Ge", "Ge", "Ge", "V", "V", "V", "Ge", "Ge", "Ge", "Ge", "Ge", "Ge", "Ge", "Ge", "Ge", "V", "V", "V", "V", "V", "V", "Ge", "Ge", "Ge"], "cartesian_positions_angstrom": [[6.291, 8.314, -15.753], [5.865, 11.686, -15.721], [0.524, 3.64, -15.683], [3.253, 7.57, -15.698], [3.579, 4.365, -15.67], [0.961, 0.38, -15.633], [2.072, 9.917, -15.249], [7.43, 5.978, -15.188], [4.708, 2.008, -15.152], [7.744, 10.268, -14.499], [4.441, 9.745, -14.483], [7.008, 1.622, -14.192], [2.319, 2.307, -14.159], [5.16, 6.362, -14.171], [1.757, 5.694, -14.127], [6.049, 3.973, -13.521], [0.785, 7.953, -13.323], [3.361, 7.688, -13.104], [6.311, 8.672, -13.109], [5.919, 11.299, -13.09], [0.76, 0.336, -13.051], [3.637, 4.363, -13.043], [0.45, 3.668, -13.03], [3.617, 0.532, -12.926], [2.318, 10.244, -12.663], [7.674, 10.431, -11.545], [4.528, 9.5, -11.536], [8.02, 5.649, -11.391], [3.956, 2.448, -11.277], [0.179, 1.986, -11.236], [3.829, 6.036, -11.241], [6.024, 5.946, -9.993], [6.04, 2.057, -9.949], [1.802, 6.029, -9.748], [2.105, 2.017, -9.646], [6.115, 10.017, -9.577], [1.961, 8.142, -8.648], [2.046, 11.89, -8.638], [6.004, 4.013, -8.472], [5.985, 0.088, -8.46], [6.06, 7.913, -8.466], [1.996, 4.042, -8.361], [3.886, 8.002, -7.179], [0.132, 0.01, -7.153], [3.89, -0.009, -7.091], [0.129, 8.012, -7.096], [4.016, 4.016, -7.005], [7.995, 4.008, -7.005], [4.007, 1.986, -5.648], [4.011, 6.045, -5.66], [4.009, 9.993, -5.689], [-0.003, 1.977, -5.659], [-0.002, 6.028, -5.642], [-0.002, 10.035, -5.687], [6.011, 10.018, -4.25], [6.011, 2.004, -4.25], [6.011, 6.011, -4.25], [2.004, 10.018, -4.25], [2.004, 2.004, -4.25], [2.004, 6.011, -4.25], [6.011, 12.022, -2.834], [6.011, 4.007, -2.834], [6.011, 8.014, -2.834], [2.004, 12.022, -2.834], [2.004, 4.007, -2.834], [2.004, 8.014, -2.834], [0.0, 8.014, -1.417], [0.0, 0.0, -1.417], [0.0, 4.007, -1.417], [4.007, 8.014, -1.417], [4.007, 0.0, -1.417], [4.007, 4.007, -1.417], [0.0, 10.018, 0.0], [0.0, 2.004, 0.0], [0.0, 6.011, 0.0], [4.007, 10.018, 0.0], [4.007, 2.004, 0.0], [4.007, 6.011, 0.0], [2.004, 6.011, 1.417], [2.004, 10.018, 1.417], [2.004, 2.004, 1.417], [6.011, 6.011, 1.417], [6.011, 10.018, 1.417], [6.011, 2.004, 1.417], [2.004, 8.014, 2.834], [2.004, 12.022, 2.834], [2.004, 4.007, 2.834], [6.011, 8.014, 2.834], [6.011, 12.022, 2.834], [6.011, 4.007, 2.834], [4.007, 4.007, 4.25], [4.007, 8.014, 4.25], [4.007, 0.0, 4.25], [0.0, 4.007, 4.25], [0.0, 8.014, 4.25], [0.0, 0.0, 4.25], [3.985, 6.017, 5.662], [3.969, 10.014, 5.659], [3.987, 2.001, 5.672], [0.016, 6.024, 5.677], [0.018, 10.013, 5.676], [0.026, 1.994, 5.683], [5.994, 9.996, 7.02], [5.998, 6.057, 7.045], [6.008, 1.977, 7.048], [2.011, 6.024, 7.121], [2.002, 10.007, 7.137], [2.014, 2.005, 7.144], [6.071, 4.027, 8.384], [5.936, 11.968, 8.439], [5.915, 8.046, 8.488], [2.05, 4.028, 8.554], [2.014, 12.004, 8.586], [1.992, 8.013, 8.594], [7.928, 11.953, 9.832], [7.907, 7.991, 9.882], [4.156, 4.008, 9.892], [7.976, 4.076, 9.927], [4.03, 11.873, 10.028], [3.984, 8.126, 10.062], [7.733, 1.918, 11.198], [4.587, 1.956, 11.222], [7.69, 9.999, 11.323], [4.516, 6.058, 11.37], [-0.024, 6.106, 11.373], [3.808, 10.008, 11.646], [2.179, 3.8, 12.081], [6.322, 6.224, 13.205], [5.972, 9.873, 13.233], [0.815, 2.005, 13.295], [1.216, 10.186, 13.266], [3.648, 2.35, 13.388], [3.242, 5.599, 13.424], [2.135, 7.87, 13.683], [7.562, 4.102, 13.848], [4.974, 0.125, 13.832], [2.446, 0.235, 14.169], [7.455, 11.862, 14.191], [7.711, 8.242, 14.262], [4.642, 7.836, 14.287], [5.091, 4.232, 14.432], [1.963, 3.783, 14.8], [3.554, 10.047, 15.262], [6.24, 2.03, 15.306], [0.857, 6.062, 15.348], [6.077, 9.695, 15.864], [1.053, 10.406, 15.873], [6.363, 6.402, 15.906], [0.699, 1.625, 15.935], [3.415, 5.754, 15.995], [3.763, 2.331, 16.043], [7.53, 4.044, 16.593], [2.196, 8.068, 16.501], [4.91, -0.008, 16.516], [4.673, 7.746, 17.332], [7.359, 11.729, 17.325], [1.993, 3.742, 17.417], [5.091, 4.351, 17.386], [7.754, 8.35, 17.328], [2.436, 0.326, 17.338], [6.221, 2.014, 17.954], [0.882, 6.067, 17.977], [3.551, 10.036, 17.938], [6.427, 6.369, 18.696], [1.09, 10.364, 18.668], [3.769, 2.368, 18.733], [3.331, 5.716, 18.735], [6.013, 9.718, 18.675], [0.678, 1.708, 18.689], [7.551, 4.044, 19.363], [2.21, 8.053, 19.348], [4.895, 0.017, 19.331], [4.667, 7.733, 20.074], [7.343, 11.727, 20.052], [1.976, 3.734, 20.088], [5.112, 4.353, 20.104], [7.78, 8.369, 20.072], [2.444, 0.33, 20.047], [0.873, 6.061, 20.742], [3.553, 10.04, 20.706], [6.215, 2.017, 20.698], [6.006, 9.698, 21.416], [0.658, 1.695, 21.374], [3.342, 5.718, 21.437], [6.436, 6.398, 21.457], [1.102, 10.378, 21.397], [3.756, 2.365, 21.386], [7.534, 4.045, 22.154], [2.201, 8.057, 22.174], [4.927, -0.005, 22.157]]}, "structure_relaxed_in_r2scan": {"lattice_angstrom": [[8.015, 0.0, 0.0], [0.0, 12.022, 0.0], [-3.867, 4.06, 38.545]], "species": ["Ge", "Ge", "Ge", "Ge", "Ge", "Ge", "V", "V", "V", "Ge", "Ge", "Ge", "Ge", "Ge", "Ge", "Ge", "Ge", "V", "V", "V", "V", "V", "V", "Ge", "Zn", "Se", "Se", "Se", "Se", "Se", "Se", "Zn", "Zn", "Zn", "Zn", "Zn", "Se", "Se", "Se", "Se", "Se", "Se", "Zn", "Zn", "Zn", "Zn", "Zn", "Zn", "Se", "Se", "Se", "Se", "Se", "Se", "Zn", "Zn", "Zn", "Zn", "Zn", "Zn", "Se", "Se", "Se", "Se", "Se", "Se", "Zn", "Zn", "Zn", "Zn", "Zn", "Zn", "Se", "Se", "Se", "Se", "Se", "Se", "Zn", "Zn", "Zn", "Zn", "Zn", "Zn", "Se", "Se", "Se", "Se", "Se", "Se", "Zn", "Zn", "Zn", "Zn", "Zn", "Zn", "Se", "Se", "Se", "Se", "Se", "Se", "Zn", "Zn", "Zn", "Zn", "Zn", "Zn", "Se", "Se", "Se", "Se", "Se", "Se", "Zn", "Zn", "Zn", "Zn", "Zn", "Zn", "Se", "Se", "Se", "Se", "Se", "Se", "Se", "V", "V", "V", "V", "V", "V", "Ge", "Ge", "Ge", "Ge", "Ge", "Ge", "Ge", "Ge", "Ge", "V", "V", "V", "Ge", "Ge", "Ge", "Ge", "Ge", "Ge", "Ge", "Ge", "Ge", "V", "V", "V", "V", "V", "V", "Ge", "Ge", "Ge", "Ge", "Ge", "Ge", "Ge", "Ge", "Ge", "V", "V", "V", "Ge", "Ge", "Ge", "Ge", "Ge", "Ge", "Ge", "Ge", "Ge", "V", "V", "V", "V", "V", "V", "Ge", "Ge", "Ge"], "cartesian_positions_angstrom": [[6.261, 8.35, -15.738], [5.869, 11.68, -15.716], [0.538, 3.622, -15.671], [3.24, 7.583, -15.694], [3.583, 4.384, -15.664], [0.966, 0.376, -15.635], [2.065, 9.919, -15.265], [7.454, 5.96, -15.206], [4.697, 2.046, -15.187], [7.74, 10.266, -14.474], [4.422, 9.792, -14.437], [7.024, 1.638, -14.216], [2.311, 2.276, -14.172], [5.144, 6.358, -14.21], [1.785, 5.72, -14.16], [6.055, 3.987, -13.645], [0.77, 7.978, -13.467], [3.401, 7.675, -13.084], [6.283, 8.648, -13.109], [5.938, 11.322, -13.069], [0.734, 0.326, -13.051], [3.612, 4.368, -13.037], [0.48, 3.674, -13.022], [3.603, 0.471, -12.974], [2.264, 10.215, -12.63], [7.684, 10.388, -11.539], [4.536, 9.545, -11.533], [7.982, 5.687, -11.406], [3.991, 2.401, -11.296], [0.164, 1.997, -11.23], [3.85, 6.02, -11.228], [6.04, 5.94, -9.944], [6.038, 2.05, -9.914], [1.776, 6.03, -9.758], [2.129, 2.011, -9.655], [6.109, 10.012, -9.568], [1.964, 8.143, -8.653], [2.047, 11.887, -8.636], [6.002, 4.0, -8.447], [5.993, 0.083, -8.441], [6.054, 7.911, -8.447], [1.993, 4.041, -8.373], [3.878, 7.998, -7.175], [0.14, 0.009, -7.146], [3.887, -0.01, -7.086], [0.135, 8.01, -7.093], [4.01, 4.017, -6.998], [7.996, 4.003, -6.999], [4.004, 1.986, -5.646], [4.008, 6.045, -5.656], [4.006, 9.991, -5.688], [0.001, 1.975, -5.655], [0.002, 6.026, -5.639], [0.004, 10.032, -5.684], [6.011, 10.018, -4.25], [6.011, 2.004, -4.25], [6.011, 6.011, -4.25], [2.004, 10.018, -4.25], [2.004, 2.004, -4.25], [2.004, 6.011, -4.25], [6.011, 12.022, -2.834], [6.011, 4.007, -2.834], [6.011, 8.014, -2.834], [2.004, 12.022, -2.834], [2.004, 4.007, -2.834], [2.004, 8.014, -2.834], [0.0, 8.014, -1.417], [0.0, 0.0, -1.417], [0.0, 4.007, -1.417], [4.007, 8.014, -1.417], [4.007, 0.0, -1.417], [4.007, 4.007, -1.417], [0.0, 10.018, 0.0], [0.0, 2.004, 0.0], [0.0, 6.011, 0.0], [4.007, 10.018, 0.0], [4.007, 2.004, 0.0], [4.007, 6.011, 0.0], [2.004, 6.011, 1.417], [2.004, 10.018, 1.417], [2.004, 2.004, 1.417], [6.011, 6.011, 1.417], [6.011, 10.018, 1.417], [6.011, 2.004, 1.417], [2.004, 8.014, 2.834], [2.004, 12.022, 2.834], [2.004, 4.007, 2.834], [6.011, 8.014, 2.834], [6.011, 12.022, 2.834], [6.011, 4.007, 2.834], [4.007, 4.007, 4.25], [4.007, 8.014, 4.25], [4.007, 0.0, 4.25], [0.0, 4.007, 4.25], [0.0, 8.014, 4.25], [0.0, 0.0, 4.25], [3.99, 6.019, 5.658], [3.971, 10.013, 5.657], [3.993, 2.001, 5.672], [0.012, 6.026, 5.672], [0.023, 10.014, 5.674], [0.022, 1.994, 5.68], [5.999, 9.995, 7.007], [5.999, 6.047, 7.041], [6.011, 1.99, 7.052], [2.009, 6.034, 7.102], [2.006, 10.01, 7.133], [2.012, 2.004, 7.127], [6.065, 4.033, 8.404], [5.944, 11.967, 8.424], [5.93, 8.042, 8.474], [2.032, 4.036, 8.513], [2.025, 12.007, 8.579], [1.999, 8.017, 8.59], [7.934, 11.943, 9.814], [7.916, 7.982, 9.874], [4.108, 3.985, 9.867], [7.992, 4.067, 9.923], [4.049, 11.871, 10.018], [4.006, 8.152, 10.037], [7.752, 1.911, 11.185], [4.592, 1.947, 11.222], [7.711, 9.994, 11.324], [4.497, 6.068, 11.351], [-0.012, 6.098, 11.393], [3.852, 10.018, 11.632], [2.211, 3.767, 12.077], [6.289, 6.222, 13.182], [5.994, 9.87, 13.232], [0.773, 1.98, 13.322], [1.184, 10.216, 13.302], [3.695, 2.384, 13.41], [3.259, 5.608, 13.416], [2.175, 7.921, 13.743], [7.552, 4.09, 13.864], [4.953, 0.128, 13.836], [2.44, 0.278, 14.228], [7.416, 11.836, 14.256], [7.736, 8.25, 14.3], [4.643, 7.822, 14.344], [5.101, 4.257, 14.488], [1.94, 3.79, 14.756], [3.52, 10.05, 15.246], [6.242, 2.034, 15.312], [0.877, 6.064, 15.36], [6.065, 9.712, 15.856], [1.033, 10.397, 15.886], [6.385, 6.387, 15.905], [0.704, 1.615, 15.945], [3.41, 5.758, 15.993], [3.725, 2.322, 16.026], [7.548, 4.032, 16.596], [2.199, 8.06, 16.516], [4.894, 0.008, 16.514], [4.666, 7.757, 17.317], [7.337, 11.754, 17.314], [1.988, 3.762, 17.416], [5.108, 4.331, 17.376], [7.768, 8.33, 17.315], [2.449, 0.29, 17.344], [6.218, 2.017, 17.976], [0.885, 6.062, 17.995], [3.549, 10.03, 17.947], [6.429, 6.367, 18.7], [1.086, 10.369, 18.671], [3.77, 2.362, 18.724], [3.343, 5.713, 18.732], [6.009, 9.717, 18.666], [0.669, 1.698, 18.694], [7.554, 4.042, 19.357], [2.21, 8.047, 19.345], [4.883, 0.015, 19.326], [4.668, 7.727, 20.087], [7.337, 11.72, 20.066], [1.987, 3.73, 20.084], [5.107, 4.354, 20.102], [7.773, 8.368, 20.08], [2.434, 0.328, 20.058], [0.886, 6.056, 20.722], [3.55, 10.043, 20.687], [6.212, 2.018, 20.697], [5.97, 9.703, 21.461], [0.641, 1.708, 21.399], [3.339, 5.722, 21.465], [6.477, 6.384, 21.498], [1.113, 10.364, 21.436], [3.766, 2.361, 21.415], [7.548, 4.029, 22.157], [2.206, 8.049, 22.173], [4.896, 0.014, 22.178]]}}, {"contact_face": "(0001)", "contact_strains_percent": [0.7, -3.1], "area_angstrom2": 96.3, "formula": "Ge78Se54V41Zn48", "electron_barrier_eV": 0.8, "hole_barrier_eV": 1.49, "interface_energy_J_per_m2": 1.23, "rough_electron_barriers_at_the_semiconductors_upper_and_lower_faces_from_the_field_in_its_middle_eV": [0.68, 0.92], "k_mesh": [4, 2, 1], "largest_force_eV_per_angstrom": 0.081, "relaxation_settled": true, "thickest_mixed_layer_angstrom": 0.0, "contact_atoms": 119, "contact_atoms_over_3.6_angstrom_from_the_semiconductors": 90, "structure_from_the_learned_potential": {"lattice_angstrom": [[-8.015, 0.0, 0.0], [-4.007, -12.022, 0.0], [0.061, -1.389, 42.751]], "species": ["V", "V", "V", "V", "Ge", "V", "Ge", "Ge", "Ge", "Ge", "Ge", "Ge", "Ge", "Ge", "Ge", "V", "V", "Ge", "V", "Ge", "Ge", "V", "Ge", "Ge", "Ge", "Ge", "Ge", "Ge", "V", "Se", "Se", "Se", "Se", "Se", "Se", "Zn", "Zn", "Zn", "Zn", "Zn", "Zn", "Se", "Se", "Se", "Se", "Se", "Se", "Zn", "Zn", "Zn", "Zn", "Zn", "Zn", "Se", "Se", "Se", "Se", "Se", "Se", "Zn", "Zn", "Zn", "Zn", "Zn", "Zn", "Se", "Se", "Se", "Se", "Se", "Se", "Zn", "Zn", "Zn", "Zn", "Zn", "Zn", "Se", "Se", "Se", "Se", "Se", "Se", "Zn", "Zn", "Zn", "Zn", "Zn", "Zn", "Se", "Se", "Se", "Se", "Se", "Se", "Zn", "Zn", "Zn", "Zn", "Zn", "Zn", "Se", "Se", "Se", "Se", "Se", "Se", "Zn", "Zn", "Zn", "Zn", "Zn", "Zn", "Se", "Se", "Se", "Se", "Se", "Se", "Zn", "Zn", "Zn", "Zn", "Zn", "Zn", "Se", "Se", "Se", "Se", "Se", "Se", "V", "Ge", "Ge", "Ge", "Ge", "Ge", "Ge", "Ge", "Ge", "Ge", "V", "V", "V", "V", "V", "Ge", "Ge", "Ge", "Ge", "Ge", "Ge", "Ge", "Ge", "Ge", "Ge", "V", "V", "V", "V", "V", "Ge", "Ge", "Ge", "Ge", "Ge", "Ge", "Ge", "Ge", "Ge", "Ge", "V", "V", "V", "V", "V", "V", "V", "V", "V", "V", "Ge", "Ge", "Ge", "Ge", "Ge", "Ge", "Ge", "Ge", "Ge", "Ge", "Ge", "Ge", "Ge", "Ge", "Ge", "Ge", "Ge", "Ge", "Ge", "Ge", "V", "V", "V", "V", "V", "Ge", "Ge", "Ge", "Ge", "Ge", "Ge", "Ge", "Ge", "Ge", "Ge", "V", "V", "V", "V", "V"], "cartesian_positions_angstrom": [[-4.001, -3.568, -15.801], [-8.008, -5.961, -15.804], [-8.002, -10.787, -15.781], [-8.011, -1.131, -15.78], [-5.338, -5.97, -15.828], [-3.999, -8.35, -15.789], [-2.658, -5.953, -15.825], [-5.414, -1.162, -15.719], [-10.596, -10.76, -15.714], [-2.624, -1.226, -15.692], [-5.372, -10.699, -15.695], [-6.648, -3.563, -15.697], [-1.311, -3.529, -15.686], [-9.35, -8.358, -15.697], [-6.684, -8.392, -15.678], [-4.001, -5.948, -13.676], [-4.085, -1.302, -13.624], [-6.555, -5.996, -13.64], [-3.913, -10.621, -13.617], [-9.462, -5.918, -13.634], [-6.011, -11.963, -13.547], [-7.963, -3.771, -13.517], [-2.6, -3.457, -13.513], [-10.678, -8.328, -13.511], [-5.319, -3.61, -13.502], [-5.41, -8.483, -13.501], [-6.877, -1.06, -13.456], [-9.132, -10.876, -13.451], [-8.049, -8.143, -13.491], [-7.972, -2.266, -11.452], [-8.049, -9.7, -11.44], [-8.014, -6.032, -11.413], [-4.006, -6.074, -11.268], [-4.036, -1.638, -11.218], [-3.972, -10.375, -11.209], [-1.985, -1.971, -9.982], [-6.024, -10.038, -9.976], [-6.037, -2.027, -9.931], [-9.988, -9.977, -9.923], [-5.999, -6.022, -9.89], [-2.014, -6.015, -9.887], [-1.98, -3.978, -8.535], [-6.033, -8.043, -8.514], [-6.01, -12.017, -8.508], [-10.016, -12.017, -8.508], [-6.014, -4.015, -8.496], [-10.012, -8.006, -8.473], [-4.01, -0.028, -7.091], [-4.0, -11.992, -7.092], [-3.989, -4.007, -7.098], [-4.023, -8.012, -7.083], [-8.014, -3.994, -7.074], [-8.01, -8.025, -7.059], [-8.014, -6.006, -5.667], [-8.015, -1.985, -5.673], [-4.008, -6.006, -5.675], [-4.005, -2.019, -5.666], [-8.014, -10.039, -5.668], [-4.01, -10.005, -5.662], [-6.011, -10.018, -4.25], [-6.011, -6.011, -4.25], [-10.018, -10.018, -4.25], [-2.004, -6.011, -4.25], [-2.004, -2.004, -4.25], [-6.011, -2.004, -4.25], [-6.011, -8.014, -2.834], [-6.011, -4.007, -2.834], [-10.018, -8.014, -2.834], [-2.004, -4.007, -2.834], [-2.004, 0.0, -2.834], [-6.011, 0.0, -2.834], [0.0, 0.0, -1.417], [-4.007, -8.014, -1.417], [-4.007, 0.0, -1.417], [-8.014, -8.014, -1.417], [-8.014, -4.007, -1.417], [-4.007, -4.007, -1.417], [-4.007, -10.018, 0.0], [-4.007, -6.011, 0.0], [-8.014, -10.018, 0.0], [-8.014, -6.011, 0.0], [-8.014, -2.004, 0.0], [-4.007, -2.004, 0.0], [-6.011, -2.004, 1.417], [-10.018, -10.018, 1.417], [-2.004, -2.004, 1.417], [-6.011, -10.018, 1.417], [-6.011, -6.011, 1.417], [-2.004, -6.011, 1.417], [-6.011, 0.0, 2.834], [-10.018, -8.014, 2.834], [-2.004, 0.0, 2.834], [-6.011, -8.014, 2.834], [-6.011, -4.007, 2.834], [-2.004, -4.007, 2.834], [-4.007, -4.007, 4.25], [-4.007, 0.0, 4.25], [-8.014, -4.007, 4.25], [0.0, 0.0, 4.25], [-4.007, -8.014, 4.25], [-8.014, -8.014, 4.25], [-4.006, -2.008, 5.7], [-8.03, -10.021, 5.715], [-8.019, -2.011, 5.662], [-4.007, -10.019, 5.658], [-3.998, -5.998, 5.652], [-8.014, -6.01, 5.667], [-5.997, -5.995, 7.049], [-6.03, -2.034, 7.079], [-2.005, -6.003, 7.068], [-5.985, -10.008, 7.086], [-1.985, -2.015, 7.095], [-10.063, -9.997, 7.122], [-5.942, -7.976, 8.47], [-6.162, -0.048, 8.508], [-1.963, -0.005, 8.519], [-10.096, -7.967, 8.524], [-1.879, -4.017, 8.535], [-6.041, -4.027, 8.539], [-3.958, -4.285, 9.677], [-8.105, -11.874, 9.689], [-7.988, -7.956, 9.763], [-4.052, -7.842, 10.063], [-8.047, -0.171, 10.148], [-7.962, -4.24, 10.163], [-8.338, -9.929, 11.07], [-4.258, -9.976, 11.384], [-7.971, -2.24, 11.469], [-3.76, -5.8, 11.476], [-7.719, -6.304, 11.493], [-3.476, -1.199, 11.707], [-6.39, -11.054, 12.03], [-9.839, -10.74, 13.75], [-10.497, -7.6, 13.772], [-6.461, -4.688, 13.788], [-2.828, -2.724, 13.828], [-7.033, -9.573, 13.826], [-9.245, -4.88, 13.841], [-5.871, -1.496, 13.87], [-1.055, -0.179, 13.848], [-5.23, -7.405, 13.846], [-4.057, -9.708, 13.895], [-7.873, -7.039, 13.899], [-3.869, -5.203, 13.911], [-8.039, -2.609, 13.936], [-3.853, -0.147, 14.003], [-5.381, -9.747, 15.99], [-9.284, -7.384, 16.005], [-10.614, -9.71, 16.009], [-5.254, -4.917, 16.025], [-1.35, -2.562, 16.049], [-6.581, -2.598, 16.063], [-6.562, -7.279, 16.046], [-2.526, -0.144, 16.064], [-2.541, -4.98, 16.061], [-5.308, -0.135, 16.104], [-7.927, -0.152, 16.1], [-7.922, -4.935, 16.119], [-3.911, -7.35, 16.116], [-7.976, -9.775, 16.145], [-3.963, -2.512, 16.156], [-0.58, -1.358, 18.24], [-8.605, -10.961, 18.27], [-4.602, -8.579, 18.222], [-8.606, -6.164, 18.236], [-4.592, -3.757, 18.256], [-3.277, -1.323, 18.263], [-11.297, -10.945, 18.224], [-7.28, -8.532, 18.237], [-3.274, -6.148, 18.254], [-7.285, -3.743, 18.267], [-5.943, -1.344, 18.293], [-5.944, -10.949, 18.277], [-9.945, -8.552, 18.262], [-5.933, -6.138, 18.266], [-1.93, -3.745, 18.285], [-7.946, -2.539, 20.439], [-3.94, -0.134, 20.441], [-3.939, -9.752, 20.429], [-7.945, -7.347, 20.432], [-3.937, -4.946, 20.436], [-5.276, -2.55, 20.45], [-1.274, -0.147, 20.441], [-9.292, -9.758, 20.443], [-5.275, -7.366, 20.43], [-9.278, -4.959, 20.436], [-6.608, -0.121, 20.441], [-6.609, -9.742, 20.436], [-2.591, -7.344, 20.443], [-6.596, -4.944, 20.447], [-2.59, -2.533, 20.451], [-6.603, -2.548, 22.636], [-2.595, -0.155, 22.648], [-10.609, -9.77, 22.634], [-6.598, -7.36, 22.63], [-2.583, -4.943, 22.62], [-5.28, -0.136, 22.634], [-5.287, -9.764, 22.618], [-9.283, -7.348, 22.635], [-5.278, -4.938, 22.635], [-1.269, -2.527, 22.65], [-3.935, -2.538, 22.653], [-7.947, -0.137, 22.653], [-7.944, -9.755, 22.645], [-3.937, -7.351, 22.641], [-7.944, -4.945, 22.646], [-0.592, -1.313, 24.858], [-8.596, -10.961, 24.829], [-4.585, -8.575, 24.792], [-8.607, -6.136, 24.828], [-4.607, -3.727, 24.833], [-3.27, -1.367, 24.862], [-11.277, -10.973, 24.84], [-7.274, -8.567, 24.829], [-3.284, -6.13, 24.792], [-7.289, -3.744, 24.834], [-5.939, -1.338, 24.802], [-5.94, -10.949, 24.815], [-9.937, -8.565, 24.799], [-5.948, -6.137, 24.796], [-1.93, -3.75, 24.815]]}, "structure_relaxed_in_r2scan": {"lattice_angstrom": [[-8.015, 0.0, 0.0], [-4.007, -12.022, 0.0], [0.058, -1.394, 42.84]], "species": ["V", "V", "V", "V", "Ge", "V", "Ge", "Ge", "Ge", "Ge", "Ge", "Ge", "Ge", "Ge", "Ge", "V", "V", "Ge", "V", "Ge", "Ge", "V", "Ge", "Ge", "Ge", "Ge", "Ge", "Ge", "V", "Se", "Se", "Se", "Se", "Se", "Se", "Zn", "Zn", "Zn", "Zn", "Zn", "Zn", "Se", "Se", "Se", "Se", "Se", "Se", "Zn", "Zn", "Zn", "Zn", "Zn", "Zn", "Se", "Se", "Se", "Se", "Se", "Se", "Zn", "Zn", "Zn", "Zn", "Zn", "Zn", "Se", "Se", "Se", "Se", "Se", "Se", "Zn", "Zn", "Zn", "Zn", "Zn", "Zn", "Se", "Se", "Se", "Se", "Se", "Se", "Zn", "Zn", "Zn", "Zn", "Zn", "Zn", "Se", "Se", "Se", "Se", "Se", "Se", "Zn", "Zn", "Zn", "Zn", "Zn", "Zn", "Se", "Se", "Se", "Se", "Se", "Se", "Zn", "Zn", "Zn", "Zn", "Zn", "Zn", "Se", "Se", "Se", "Se", "Se", "Se", "Zn", "Zn", "Zn", "Zn", "Zn", "Zn", "Se", "Se", "Se", "Se", "Se", "Se", "V", "Ge", "Ge", "Ge", "Ge", "Ge", "Ge", "Ge", "Ge", "Ge", "V", "V", "V", "V", "V", "Ge", "Ge", "Ge", "Ge", "Ge", "Ge", "Ge", "Ge", "Ge", "Ge", "V", "V", "V", "V", "V", "Ge", "Ge", "Ge", "Ge", "Ge", "Ge", "Ge", "Ge", "Ge", "Ge", "V", "V", "V", "V", "V", "V", "V", "V", "V", "V", "Ge", "Ge", "Ge", "Ge", "Ge", "Ge", "Ge", "Ge", "Ge", "Ge", "Ge", "Ge", "Ge", "Ge", "Ge", "Ge", "Ge", "Ge", "Ge", "Ge", "V", "V", "V", "V", "V", "Ge", "Ge", "Ge", "Ge", "Ge", "Ge", "Ge", "Ge", "Ge", "Ge", "V", "V", "V", "V", "V"], "cartesian_positions_angstrom": [[-3.988, -3.555, -15.824], [-8.0, -5.959, -15.812], [-8.004, -10.79, -15.792], [-8.004, -1.136, -15.795], [-5.329, -5.984, -15.826], [-4.005, -8.364, -15.793], [-2.657, -5.939, -15.831], [-5.385, -1.152, -15.746], [-10.619, -10.771, -15.745], [-2.638, -1.21, -15.685], [-5.356, -10.713, -15.687], [-6.653, -3.56, -15.734], [-1.316, -3.533, -15.687], [-9.347, -8.362, -15.728], [-6.684, -8.379, -15.692], [-3.99, -5.936, -13.638], [-4.099, -1.289, -13.611], [-6.569, -5.966, -13.65], [-3.894, -10.643, -13.614], [-9.428, -5.943, -13.657], [-6.002, -11.972, -13.512], [-7.957, -3.772, -13.487], [-2.612, -3.47, -13.519], [-10.671, -8.315, -13.572], [-5.313, -3.612, -13.581], [-5.436, -8.524, -13.517], [-6.85, -1.115, -13.508], [-9.157, -10.809, -13.499], [-8.049, -8.135, -13.453], [-7.942, -2.251, -11.408], [-8.075, -9.739, -11.402], [-8.009, -6.046, -11.386], [-4.004, -6.057, -11.23], [-4.013, -1.667, -11.203], [-3.984, -10.276, -11.204], [-1.96, -1.971, -9.971], [-6.042, -10.049, -9.967], [-6.015, -2.036, -9.909], [-9.995, -9.974, -9.899], [-6.006, -6.02, -9.881], [-2.001, -6.022, -9.884], [-1.972, -3.982, -8.526], [-6.039, -8.046, -8.508], [-6.005, -12.021, -8.492], [-10.016, -12.019, -8.496], [-6.005, -4.021, -8.474], [-10.016, -8.001, -8.452], [-4.01, -0.025, -7.09], [-3.997, -11.995, -7.087], [-3.978, -4.01, -7.095], [-4.032, -8.011, -7.085], [-8.012, -3.997, -7.07], [-8.01, -8.023, -7.054], [-8.014, -6.007, -5.658], [-8.015, -1.987, -5.666], [-4.007, -6.008, -5.667], [-4.004, -2.018, -5.662], [-8.013, -10.038, -5.661], [-4.01, -10.005, -5.657], [-6.011, -10.018, -4.25], [-6.011, -6.011, -4.25], [-10.018, -10.018, -4.25], [-2.004, -6.011, -4.25], [-2.004, -2.004, -4.25], [-6.011, -2.004, -4.25], [-6.011, -8.014, -2.834], [-6.011, -4.007, -2.834], [-10.018, -8.014, -2.834], [-2.004, -4.007, -2.834], [-2.004, 0.0, -2.834], [-6.011, 0.0, -2.834], [0.0, 0.0, -1.417], [-4.007, -8.014, -1.417], [-4.007, 0.0, -1.417], [-8.014, -8.014, -1.417], [-8.014, -4.007, -1.417], [-4.007, -4.007, -1.417], [-4.007, -10.018, 0.0], [-4.007, -6.011, 0.0], [-8.014, -10.018, 0.0], [-8.014, -6.011, 0.0], [-8.014, -2.004, 0.0], [-4.007, -2.004, 0.0], [-6.011, -2.004, 1.417], [-10.018, -10.018, 1.417], [-2.004, -2.004, 1.417], [-6.011, -10.018, 1.417], [-6.011, -6.011, 1.417], [-2.004, -6.011, 1.417], [-6.011, 0.0, 2.834], [-10.018, -8.014, 2.834], [-2.004, 0.0, 2.834], [-6.011, -8.014, 2.834], [-6.011, -4.007, 2.834], [-2.004, -4.007, 2.834], [-4.007, -4.007, 4.25], [-4.007, 0.0, 4.25], [-8.014, -4.007, 4.25], [0.0, 0.0, 4.25], [-4.007, -8.014, 4.25], [-8.014, -8.014, 4.25], [-3.996, -2.007, 5.681], [-8.024, -10.018, 5.698], [-8.014, -2.008, 5.644], [-4.003, -10.018, 5.641], [-3.992, -5.997, 5.645], [-8.009, -6.009, 5.659], [-5.994, -5.979, 7.041], [-6.022, -2.03, 7.053], [-1.998, -5.995, 7.065], [-5.98, -10.007, 7.07], [-1.98, -2.0, 7.078], [-10.056, -9.989, 7.101], [-5.926, -7.972, 8.438], [-6.127, -0.038, 8.465], [-1.948, 0.004, 8.49], [-10.096, -7.971, 8.496], [-1.862, -3.997, 8.504], [-6.037, -4.004, 8.514], [-3.943, -4.261, 9.639], [-8.086, -11.853, 9.671], [-7.973, -7.961, 9.715], [-4.048, -7.85, 10.055], [-8.003, -0.147, 10.086], [-7.952, -4.188, 10.15], [-8.334, -9.905, 11.063], [-4.222, -9.995, 11.338], [-7.991, -2.175, 11.448], [-3.853, -5.792, 11.421], [-7.845, -6.272, 11.411], [-3.43, -1.179, 11.676], [-6.376, -11.028, 12.004], [-9.809, -10.732, 13.742], [-10.548, -7.578, 13.777], [-6.482, -4.742, 13.81], [-2.865, -2.77, 13.839], [-6.965, -9.648, 13.882], [-9.179, -4.838, 13.861], [-5.763, -1.682, 13.85], [-1.062, -0.174, 13.887], [-5.199, -7.427, 13.845], [-4.051, -9.742, 13.874], [-7.858, -7.005, 13.791], [-3.873, -5.221, 13.858], [-8.03, -2.597, 13.902], [-3.845, -0.189, 14.014], [-5.35, -9.745, 16.007], [-9.273, -7.388, 15.991], [-10.621, -9.733, 16.018], [-5.257, -4.904, 16.043], [-1.352, -2.556, 16.046], [-6.6, -2.588, 16.086], [-6.574, -7.295, 16.04], [-2.556, -0.152, 16.075], [-2.546, -5.002, 16.057], [-5.333, -0.149, 16.098], [-7.946, -0.139, 16.145], [-7.911, -4.945, 16.163], [-3.908, -7.349, 16.14], [-7.982, -9.798, 16.141], [-3.979, -2.526, 16.165], [-0.592, -1.371, 18.276], [-8.616, -10.982, 18.292], [-4.611, -8.575, 18.26], [-8.615, -6.184, 18.263], [-4.598, -3.766, 18.291], [-3.279, -1.33, 18.294], [-11.296, -10.938, 18.264], [-7.284, -8.543, 18.257], [-3.272, -6.143, 18.278], [-7.285, -3.742, 18.303], [-5.944, -1.35, 18.316], [-5.942, -10.957, 18.254], [-9.958, -8.558, 18.268], [-5.939, -6.151, 18.274], [-1.934, -3.75, 18.295], [-7.944, -2.544, 20.484], [-3.942, -0.145, 20.486], [-3.939, -9.756, 20.473], [-7.944, -7.359, 20.469], [-3.936, -4.955, 20.477], [-5.279, -2.559, 20.488], [-1.286, -0.151, 20.471], [-9.292, -9.766, 20.471], [-5.284, -7.372, 20.462], [-9.284, -4.969, 20.466], [-6.608, -0.124, 20.477], [-6.603, -9.748, 20.46], [-2.592, -7.349, 20.467], [-6.598, -4.948, 20.478], [-2.585, -2.537, 20.484], [-6.602, -2.554, 22.689], [-2.593, -0.16, 22.703], [-10.606, -9.772, 22.682], [-6.599, -7.368, 22.68], [-2.583, -4.95, 22.672], [-5.285, -0.135, 22.685], [-5.292, -9.764, 22.673], [-9.287, -7.344, 22.684], [-5.284, -4.941, 22.686], [-1.275, -2.528, 22.705], [-3.935, -2.54, 22.696], [-7.949, -0.147, 22.693], [-7.946, -9.758, 22.681], [-3.938, -7.359, 22.678], [-7.944, -4.953, 22.684], [-0.602, -1.318, 24.917], [-8.599, -10.961, 24.881], [-4.598, -8.574, 24.852], [-8.616, -6.135, 24.886], [-4.613, -3.733, 24.882], [-3.267, -1.369, 24.918], [-11.276, -10.973, 24.89], [-7.274, -8.574, 24.88], [-3.277, -6.144, 24.846], [-7.293, -3.752, 24.882], [-5.943, -1.343, 24.875], [-5.939, -10.955, 24.893], [-9.94, -8.571, 24.866], [-5.947, -6.145, 24.868], [-1.938, -3.756, 24.89]]}}, {"contact_face": "(10-10)", "contact_strains_percent": [4.1, -1.6], "area_angstrom2": 96.3, "formula": "Ge63Se55V38Zn48", "electron_barrier_eV": 1.56, "hole_barrier_eV": 0.73, "interface_energy_J_per_m2": 1.05, "rough_electron_barriers_at_the_semiconductors_upper_and_lower_faces_from_the_field_in_its_middle_eV": [1.69, 1.43], "k_mesh": [4, 2, 1], "largest_force_eV_per_angstrom": 0.11, "relaxation_settled": true, "thickest_mixed_layer_angstrom": 0.4, "contact_atoms": 101, "contact_atoms_over_3.6_angstrom_from_the_semiconductors": 68, "structure_from_the_learned_potential": {"lattice_angstrom": [[8.015, 0.0, 0.0], [0.0, 12.022, 0.0], [1.855, 4.07, 40.635]], "species": ["Ge", "Ge", "Ge", "Ge", "Ge", "Ge", "V", "V", "V", "Ge", "Ge", "Ge", "Ge", "Ge", "Ge", "Ge", "Ge", "V", "V", "V", "V", "V", "V", "V", "Se", "Ge", "Zn", "Se", "Se", "Se", "Se", "Se", "Se", "Zn", "Zn", "Zn", "Zn", "Zn", "Se", "Se", "Se", "Se", "Se", "Se", "Zn", "Zn", "Zn", "Zn", "Zn", "Zn", "Se", "Se", "Se", "Se", "Se", "Se", "Zn", "Zn", "Zn", "Zn", "Zn", "Zn", "Se", "Se", "Se", "Se", "Se", "Se", "Zn", "Zn", "Zn", "Zn", "Zn", "Zn", "Se", "Se", "Se", "Se", "Se", "Se", "Zn", "Zn", "Zn", "Zn", "Zn", "Zn", "Se", "Se", "Se", "Se", "Se", "Se", "Zn", "Zn", "Zn", "Zn", "Zn", "Zn", "Se", "Se", "Se", "Se", "Se", "Se", "Zn", "Zn", "Zn", "Zn", "Zn", "Zn", "Se", "Se", "Se", "Se", "Se", "Se", "Zn", "Zn", "Zn", "Zn", "Zn", "Se", "Se", "Se", "Se", "Se", "Se", "Zn", "V", "V", "V", "V", "Ge", "Ge", "Ge", "Ge", "Ge", "Ge", "Ge", "Ge", "Ge", "V", "V", "V", "V", "V", "V", "Ge", "Ge", "Ge", "Ge", "Ge", "Ge", "Ge", "Ge", "Ge", "V", "V", "V", "Ge", "Ge", "Ge", "Ge", "Ge", "Ge", "Ge", "Ge", "Ge", "V", "V", "V", "V", "V", "V", "Ge", "Ge", "Ge", "Ge", "Ge", "Ge", "Ge", "Ge", "Ge", "V", "V", "V", "Ge", "Ge", "Ge", "Ge", "Ge", "Ge", "Ge", "Ge", "Ge", "V", "V", "V", "V", "V", "V", "Ge", "Ge", "Ge"], "cartesian_positions_angstrom": [[5.805, 4.342, -15.929], [0.873, 3.646, -15.872], [6.261, 7.764, -15.849], [3.144, 8.418, -15.796], [0.513, 0.387, -15.761], [3.519, 11.674, -15.731], [6.007, 0.052, -15.162], [3.296, 4.003, -15.185], [0.722, 8.107, -15.113], [7.64, 5.726, -14.659], [4.432, 6.311, -14.626], [7.084, 2.389, -14.412], [4.937, 9.572, -14.302], [2.198, 1.744, -14.216], [1.744, 10.403, -14.102], [4.654, 2.28, -13.8], [2.037, 5.904, -13.732], [7.34, 9.678, -13.566], [5.876, 4.603, -13.308], [6.262, 7.345, -13.205], [0.7, 3.786, -13.193], [3.673, 11.859, -13.122], [0.358, 0.373, -13.117], [3.211, 8.138, -13.105], [6.102, 11.684, -12.776], [0.784, 7.998, -12.404], [3.242, 4.006, -12.317], [7.536, 5.486, -11.688], [4.434, 6.322, -11.637], [3.804, 9.941, -11.31], [0.181, 2.122, -11.311], [0.203, 10.465, -11.241], [3.873, 1.746, -11.196], [5.993, 10.032, -10.023], [6.048, 2.013, -9.979], [5.983, 6.012, -9.69], [2.058, 9.957, -9.635], [1.973, 2.018, -9.608], [1.999, 7.838, -8.6], [2.018, 4.161, -8.605], [6.006, 12.021, -8.541], [6.073, 8.086, -8.507], [5.98, 3.959, -8.473], [1.988, 11.999, -8.347], [3.932, 8.017, -7.149], [0.097, 4.017, -7.134], [0.127, 8.011, -7.098], [3.892, 4.015, -7.095], [4.044, 0.008, -7.027], [7.959, 12.01, -7.017], [4.01, 2.022, -5.656], [4.016, 6.027, -5.681], [4.017, 9.998, -5.673], [-0.01, 2.025, -5.671], [-0.006, 6.004, -5.676], [-0.006, 9.995, -5.651], [6.011, 10.018, -4.25], [6.011, 2.004, -4.25], [6.011, 6.011, -4.25], [2.004, 10.018, -4.25], [2.004, 2.004, -4.25], [2.004, 6.011, -4.25], [6.011, 12.022, -2.834], [6.011, 4.007, -2.834], [6.011, 8.014, -2.834], [2.004, 12.022, -2.834], [2.004, 4.007, -2.834], [2.004, 8.014, -2.834], [0.0, 8.014, -1.417], [0.0, 0.0, -1.417], [0.0, 4.007, -1.417], [4.007, 8.014, -1.417], [4.007, 0.0, -1.417], [4.007, 4.007, -1.417], [0.0, 10.018, 0.0], [0.0, 2.004, 0.0], [0.0, 6.011, 0.0], [4.007, 10.018, 0.0], [4.007, 2.004, 0.0], [4.007, 6.011, 0.0], [2.004, 6.011, 1.417], [2.004, 10.018, 1.417], [2.004, 2.004, 1.417], [6.011, 6.011, 1.417], [6.011, 10.018, 1.417], [6.011, 2.004, 1.417], [2.004, 8.014, 2.834], [2.004, 12.022, 2.834], [2.004, 4.007, 2.834], [6.011, 8.014, 2.834], [6.011, 12.022, 2.834], [6.011, 4.007, 2.834], [4.007, 4.007, 4.25], [4.007, 8.014, 4.25], [4.007, 0.0, 4.25], [0.0, 4.007, 4.25], [0.0, 8.014, 4.25], [0.0, 0.0, 4.25], [4.032, 6.007, 5.664], [4.006, 10.023, 5.674], [3.976, 2.003, 5.667], [0.044, 6.004, 5.66], [-0.01, 10.016, 5.66], [-0.041, 2.011, 5.651], [1.99, 9.959, 7.075], [6.012, 10.069, 7.088], [1.948, 2.14, 7.085], [5.983, 2.181, 7.098], [6.063, 5.901, 7.085], [2.038, 5.821, 7.118], [1.783, 0.007, 8.392], [6.164, 8.028, 8.423], [2.15, 7.922, 8.464], [5.918, 0.084, 8.493], [5.862, 4.047, 8.594], [2.131, 3.956, 8.647], [3.808, 12.018, 9.654], [7.989, 3.957, 9.7], [0.152, 7.975, 9.842], [4.2, 7.917, 9.824], [7.877, 0.094, 9.995], [3.904, 10.027, 11.102], [0.074, 9.948, 11.324], [0.11, 5.973, 11.312], [7.622, 2.103, 11.381], [4.614, 6.141, 11.428], [3.0, 1.24, 11.709], [2.356, 6.14, 12.322], [1.952, 11.145, 12.442], [6.397, 6.11, 13.194], [1.246, 1.926, 13.219], [3.899, 10.244, 13.461], [2.376, 8.219, 13.639], [2.458, 4.102, 13.693], [5.294, 3.872, 13.753], [5.255, 0.356, 13.768], [7.512, 8.506, 13.705], [7.946, 11.829, 13.875], [7.87, 4.078, 14.291], [5.018, 8.056, 14.336], [2.682, 0.162, 14.639], [1.374, 9.842, 15.282], [0.986, 6.437, 15.222], [6.773, 1.789, 15.287], [3.699, 2.454, 15.302], [4.067, 5.734, 15.293], [6.325, 10.399, 15.327], [6.544, 6.116, 15.844], [1.198, 2.12, 15.922], [3.877, 10.098, 16.036], [2.785, 7.765, 16.442], [5.477, 3.815, 16.523], [0.113, 11.816, 16.589], [2.26, 4.424, 16.48], [4.999, 0.42, 16.562], [7.615, 8.407, 16.512], [5.184, 8.105, 17.316], [7.879, 4.102, 17.304], [2.548, 0.107, 17.335], [0.997, 6.451, 17.898], [3.683, 2.472, 17.932], [6.345, 10.45, 17.952], [4.061, 5.757, 17.92], [6.751, 1.77, 17.949], [1.4, 9.744, 17.923], [3.864, 10.109, 18.696], [6.539, 6.1, 18.641], [1.217, 2.112, 18.67], [2.737, 7.776, 19.326], [5.427, 3.786, 19.348], [0.088, 11.807, 19.338], [7.65, 8.425, 19.32], [2.312, 4.433, 19.343], [4.992, 0.426, 19.347], [5.197, 8.095, 20.016], [7.877, 4.104, 20.03], [2.541, 0.109, 20.04], [1.416, 9.813, 20.67], [4.084, 5.782, 20.688], [6.763, 1.792, 20.705], [0.971, 6.404, 20.68], [3.659, 2.422, 20.706], [6.319, 10.429, 20.685], [3.866, 10.117, 21.406], [6.53, 6.104, 21.402], [1.199, 2.102, 21.423], [7.66, 8.44, 22.01], [2.325, 4.422, 22.072], [5.003, 0.428, 22.067], [2.729, 7.774, 22.028], [5.414, 3.782, 22.089], [0.08, 11.798, 22.051], [2.528, 0.144, 22.794], [5.198, 8.096, 22.761], [7.892, 4.065, 22.784], [1.423, 9.813, 23.36], [4.064, 5.789, 23.413], [6.762, 1.778, 23.458], [6.314, 10.43, 23.378], [0.955, 6.406, 23.414], [3.673, 2.422, 23.444], [3.868, 10.11, 24.132], [6.489, 6.055, 24.146], [1.254, 2.161, 24.361]]}, "structure_relaxed_in_r2scan": {"lattice_angstrom": [[8.015, 0.0, 0.0], [0.0, 12.022, 0.0], [1.892, 4.081, 40.709]], "species": ["Ge", "Ge", "Ge", "Ge", "Ge", "Ge", "V", "V", "V", "Ge", "Ge", "Ge", "Ge", "Ge", "Ge", "Ge", "Ge", "V", "V", "V", "V", "V", "V", "V", "Se", "Ge", "Zn", "Se", "Se", "Se", "Se", "Se", "Se", "Zn", "Zn", "Zn", "Zn", "Zn", "Se", "Se", "Se", "Se", "Se", "Se", "Zn", "Zn", "Zn", "Zn", "Zn", "Zn", "Se", "Se", "Se", "Se", "Se", "Se", "Zn", "Zn", "Zn", "Zn", "Zn", "Zn", "Se", "Se", "Se", "Se", "Se", "Se", "Zn", "Zn", "Zn", "Zn", "Zn", "Zn", "Se", "Se", "Se", "Se", "Se", "Se", "Zn", "Zn", "Zn", "Zn", "Zn", "Zn", "Se", "Se", "Se", "Se", "Se", "Se", "Zn", "Zn", "Zn", "Zn", "Zn", "Zn", "Se", "Se", "Se", "Se", "Se", "Se", "Zn", "Zn", "Zn", "Zn", "Zn", "Zn", "Se", "Se", "Se", "Se", "Se", "Se", "Zn", "Zn", "Zn", "Zn", "Zn", "Se", "Se", "Se", "Se", "Se", "Se", "Zn", "V", "V", "V", "V", "Ge", "Ge", "Ge", "Ge", "Ge", "Ge", "Ge", "Ge", "Ge", "V", "V", "V", "V", "V", "V", "Ge", "Ge", "Ge", "Ge", "Ge", "Ge", "Ge", "Ge", "Ge", "V", "V", "V", "Ge", "Ge", "Ge", "Ge", "Ge", "Ge", "Ge", "Ge", "Ge", "V", "V", "V", "V", "V", "V", "Ge", "Ge", "Ge", "Ge", "Ge", "Ge", "Ge", "Ge", "Ge", "V", "V", "V", "Ge", "Ge", "Ge", "Ge", "Ge", "Ge", "Ge", "Ge", "Ge", "V", "V", "V", "V", "V", "V", "Ge", "Ge", "Ge"], "cartesian_positions_angstrom": [[5.798, 4.346, -15.949], [0.862, 3.639, -15.91], [6.205, 7.712, -15.9], [3.117, 8.416, -15.811], [0.499, 0.348, -15.792], [3.479, 11.697, -15.762], [5.979, 0.046, -15.209], [3.28, 3.989, -15.248], [0.675, 8.118, -15.094], [7.663, 5.716, -14.67], [4.396, 6.275, -14.64], [7.07, 2.396, -14.473], [4.935, 9.578, -14.374], [2.181, 1.74, -14.275], [1.725, 10.439, -14.155], [4.641, 2.212, -13.942], [2.039, 5.881, -13.735], [7.332, 9.726, -13.523], [5.892, 4.61, -13.318], [6.228, 7.335, -13.244], [0.688, 3.743, -13.218], [3.663, 11.864, -13.186], [0.343, 0.415, -13.121], [3.187, 8.117, -13.154], [6.09, 11.719, -12.8], [0.748, 7.999, -12.379], [3.333, 3.99, -12.406], [7.562, 5.499, -11.708], [4.453, 6.347, -11.662], [3.794, 9.947, -11.347], [0.21, 2.133, -11.297], [0.2, 10.474, -11.239], [3.907, 1.835, -11.208], [5.954, 10.033, -10.026], [6.066, 2.034, -9.95], [6.0, 6.016, -9.69], [2.075, 9.927, -9.638], [2.023, 2.031, -9.58], [2.002, 7.818, -8.593], [2.018, 4.178, -8.595], [6.008, 12.028, -8.55], [6.065, 8.092, -8.513], [5.994, 3.97, -8.456], [1.996, 11.987, -8.362], [3.924, 8.013, -7.14], [0.112, 4.023, -7.115], [0.129, 8.016, -7.098], [3.889, 4.019, -7.087], [4.046, 0.007, -7.023], [7.965, 12.011, -7.021], [4.011, 2.021, -5.659], [4.016, 6.027, -5.676], [4.019, 9.998, -5.674], [-0.007, 2.022, -5.673], [-0.003, 6.012, -5.672], [-0.005, 10.0, -5.655], [6.011, 10.018, -4.25], [6.011, 2.004, -4.25], [6.011, 6.011, -4.25], [2.004, 10.018, -4.25], [2.004, 2.004, -4.25], [2.004, 6.011, -4.25], [6.011, 12.022, -2.834], [6.011, 4.007, -2.834], [6.011, 8.014, -2.834], [2.004, 12.022, -2.834], [2.004, 4.007, -2.834], [2.004, 8.014, -2.834], [0.0, 8.014, -1.417], [0.0, 0.0, -1.417], [0.0, 4.007, -1.417], [4.007, 8.014, -1.417], [4.007, 0.0, -1.417], [4.007, 4.007, -1.417], [0.0, 10.018, 0.0], [0.0, 2.004, 0.0], [0.0, 6.011, 0.0], [4.007, 10.018, 0.0], [4.007, 2.004, 0.0], [4.007, 6.011, 0.0], [2.004, 6.011, 1.417], [2.004, 10.018, 1.417], [2.004, 2.004, 1.417], [6.011, 6.011, 1.417], [6.011, 10.018, 1.417], [6.011, 2.004, 1.417], [2.004, 8.014, 2.834], [2.004, 12.022, 2.834], [2.004, 4.007, 2.834], [6.011, 8.014, 2.834], [6.011, 12.022, 2.834], [6.011, 4.007, 2.834], [4.007, 4.007, 4.25], [4.007, 8.014, 4.25], [4.007, 0.0, 4.25], [0.0, 4.007, 4.25], [0.0, 8.014, 4.25], [0.0, 0.0, 4.25], [4.033, 6.006, 5.665], [3.998, 10.021, 5.672], [3.969, 2.008, 5.662], [0.043, 6.004, 5.667], [-0.01, 10.014, 5.652], [-0.046, 2.017, 5.65], [1.983, 9.962, 7.064], [6.01, 10.059, 7.064], [1.946, 2.162, 7.07], [5.975, 2.198, 7.079], [6.056, 5.887, 7.082], [2.038, 5.815, 7.11], [1.77, 0.023, 8.372], [6.159, 8.025, 8.422], [2.14, 7.929, 8.464], [5.925, 0.085, 8.45], [5.836, 4.045, 8.607], [2.141, 3.962, 8.654], [3.817, 11.999, 9.583], [7.984, 3.974, 9.646], [0.144, 7.972, 9.833], [4.186, 7.958, 9.803], [7.861, 0.127, 9.962], [3.987, 10.064, 11.112], [0.099, 9.971, 11.296], [0.113, 5.968, 11.307], [7.564, 2.124, 11.387], [4.601, 6.211, 11.479], [2.916, 1.15, 11.706], [2.332, 6.092, 12.362], [1.943, 11.086, 12.493], [6.378, 6.141, 13.173], [1.176, 1.86, 13.179], [3.963, 10.2, 13.476], [2.451, 8.185, 13.694], [2.467, 4.02, 13.659], [5.285, 3.908, 13.781], [5.253, 0.314, 13.804], [7.626, 8.431, 13.746], [7.909, 11.781, 13.873], [7.876, 4.086, 14.348], [5.091, 8.058, 14.474], [2.658, 0.124, 14.656], [1.349, 9.848, 15.277], [1.04, 6.437, 15.227], [6.781, 1.792, 15.283], [3.704, 2.435, 15.284], [4.062, 5.766, 15.303], [6.326, 10.343, 15.33], [6.564, 6.093, 15.866], [1.206, 2.094, 15.944], [3.873, 10.109, 16.064], [2.778, 7.786, 16.524], [5.457, 3.824, 16.544], [0.105, 11.827, 16.601], [2.273, 4.401, 16.488], [5.001, 0.404, 16.59], [7.644, 8.375, 16.553], [5.207, 8.098, 17.309], [7.88, 4.095, 17.291], [2.55, 0.098, 17.357], [1.007, 6.436, 17.935], [3.686, 2.459, 17.953], [6.35, 10.442, 17.976], [4.06, 5.74, 17.942], [6.75, 1.769, 17.964], [1.404, 9.757, 17.955], [3.871, 10.111, 18.72], [6.544, 6.086, 18.666], [1.215, 2.101, 18.693], [2.744, 7.779, 19.338], [5.417, 3.78, 19.368], [0.089, 11.812, 19.355], [7.661, 8.405, 19.335], [2.331, 4.403, 19.364], [5.007, 0.419, 19.36], [5.207, 8.09, 20.033], [7.88, 4.095, 20.05], [2.55, 0.103, 20.074], [1.419, 9.804, 20.708], [4.088, 5.776, 20.728], [6.759, 1.79, 20.738], [0.986, 6.394, 20.711], [3.664, 2.415, 20.747], [6.327, 10.424, 20.713], [3.872, 10.12, 21.451], [6.545, 6.096, 21.432], [1.2, 2.091, 21.452], [7.663, 8.434, 22.037], [2.325, 4.417, 22.109], [4.998, 0.42, 22.109], [2.746, 7.773, 22.052], [5.427, 3.772, 22.12], [0.085, 11.79, 22.078], [2.526, 0.143, 22.834], [5.204, 8.101, 22.771], [7.899, 4.053, 22.811], [1.436, 9.8, 23.383], [4.072, 5.798, 23.461], [6.776, 1.778, 23.493], [6.308, 10.414, 23.396], [0.982, 6.396, 23.446], [3.678, 2.414, 23.506], [3.878, 10.113, 24.174], [6.519, 6.08, 24.136], [1.237, 2.129, 24.45]]}}], "notes_on_the_results": {"notes": ["in cells 1, 2 and 3 the two interfaces together are rich in the semiconductor's anions, as the search could choose among a face's endings and add atoms; a real contact with fewer to draw on could have another barrier", "the search could add or remove atoms at the chemical potentials given, as if from a reservoir, and the interface energy includes what that gained; had the two crystals been their only source, with pure elements left over, the same cells would give 1.61 J/m², or less if those elements reacted in turn", "the calculated gap is 0.2 to 0.4 eV narrower than the measured one"]}, "run_times": ["structure search with the learned potential PET-MAD, 3 runs (190 to 221 atoms): 966 to 1,204 s each on 16 vCPUs (AMD EPYC).", "r²SCAN relaxation in our DFT code, 3 runs (190 to 221 atoms): 189 to 437 s each on 60 vCPUs (AMD EPYC, Intel Xeon).", "r²SCAN single point in our DFT code (190 atoms): 260 s on 60 vCPUs (AMD EPYC).", "r²SCAN single point in our DFT code, 2 runs (204 to 221 atoms): 150 to 174 s each on 60 vCPUs (AMD EPYC)."]}